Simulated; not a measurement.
{"material": "amorphous Si₀.₉Ta₀.₁O₁.₇₆N₀.₂ on InAs", "family": "amorphous insulators on silicon, germanium and other cubic channels", "design": {"channel": "InAs", "host": "Si", "guest": "Ta", "share": 0.1, "nitrogen": 0.1}, "what": "one periodic stack of amorphous Si₀.₉Ta₀.₁O₁.₇₆N₀.₂ and InAs(001), with two interfaces", "formula": "In48Ta6As40N12O113Si52", "method": "A stack is periodic, with two abrupt interfaces on InAs(001), and has no native oxide, interlayer, hydrogen or fixed charge. Both of the channel's faces end in In. The insulator has just enough extra anions to take the electrons of the faces' cut bonds. The insulator was melted and quenched between the faces by the learned potential PET-MAD, with every mass set to 25 u, under restraints that keep the channel whole, its back bonds free of anions, the anions apart and the film unpolarised. Then r²SCAN relaxed it for up to about eight steps at one k-point, with the channel's inner planes held, and lined up the two sides by the potentials at their atoms. The insulator's edges are medians over 6 cells of the glass alone, which PET-MAD quenched and r²SCAN relaxed. They are from PBE0 with 1/ε∞ of exact exchange, in one snapshot of PET-MAD's zero-point and 300 K vibrations. The channel's edges are HSE06's at r²SCAN's lattice, with the valence edge raised as spin–orbit coupling raises r²SCAN's. The code is our DFT code, but for the channel's lattice and spin–orbit shift and the glass's ε∞, which are VASP's.", "check_against_measurements": {"summary": "This method failed its check, against internal photoemission from one group on 12 channels and photoemission from seven groups on silicon. Between channels, a change in the insulator's conduction edge over the channel's valence edge was 0.68 eV off (root mean square), where 0.5 was allowed and predicting no change gives 0.70. A change of insulator was 0.69 eV off for electrons, against 0.64, and 0.87 for holes, against 0.92. Without silica, both were about twice as far off as predicting no change. Against internal photoemission, the conduction edges of insulators other than silica lay 0.5 eV too low on silicon, on average, and 0.5 eV too high on germanium. Barriers for holes were 0.7 eV too high on average, and Al₂O₃'s and HfO₂'s on silicon 0.9 to 2.3 eV too high. Nine of the alloy channels weren't compared, SiGe among them. The channel's gap, which the barrier for electrons subtracts, is unchecked, as are the density, the permittivity and the bonds.", "properties": {}}, "caveats": ["The potential feels no long-range field, and it sets where the ions near the interface end up, and so the interface's dipole. Melting eight pairs again in r²SCAN moved their mean barriers by up to 0.7 eV, and the standard errors leave that out.", "A stack has a gap if r²SCAN gives it over 0.3 eV at its one k-point. The others are averaged in, and the mean is unsound if they are the majority.", "By our own rule, a cell is partly crystallised if its cations' strongest Bragg peak is over half a perfect crystal's. Glassy ones have 0.15 to 0.4 of it, and some lie between.", "The hybrid's gaps of these glasses can miss those of real films by about 2 eV either way. Silica's is 9.9 eV against a measured 8.9 (Afanas'ev and Stesmans, 2000)."], "this_stack": {"electron_barrier_ev": null, "hole_barrier_ev": null, "r2scan_gap_at_one_k_point_ev": 0.044}, "mean_of_all_stacks": {"electron_barrier_ev": null, "hole_barrier_ev": null, "percent_with_a_gap": 30.0}, "partly_crystallised": false, "strongest_bragg_peak_of_the_cations": 0.164, "mean_atom_of_the_channel_faces": {"bonds_to_insulator_anions": 2.25, "bonds_to_insulator_cations": 0.312, "bonds_along_the_face": 0.125, "share_with_under_four_bonds": 0.062}, "largest_force_left_ev_angstrom": 0.093, "quench_ps": 13.8, "structure_from_learned_potential": {"lattice_angstrom": [[12.219, 0.0, 0.0], [0.0, 12.219, 0.0], [0.0, 0.0, 35.252]], "sites_fractional": [["In", 0.0079, 0.968, 0.4416], ["In", 0.29, 0.3331, 0.4368], ["In", 0.0092, 0.5254, 0.4082], ["In", 0.2605, 0.7535, 0.4215], ["In", 0.4799, 0.9979, 0.4322], ["In", 0.7354, 0.2304, 0.4438], ["In", 0.5111, 0.5014, 0.417], ["In", 0.7458, 0.7554, 0.4408], ["As", 0.1389, 0.3748, 0.3854], ["As", 0.3709, 0.1507, 0.3952], ["As", 0.1248, 0.8834, 0.3864], ["As", 0.3852, 0.6347, 0.3796], ["As", 0.6399, 0.3567, 0.3889], ["As", 0.8833, 0.1203, 0.4022], ["As", 0.6278, 0.8842, 0.3947], ["As", 0.8562, 0.6504, 0.3841], ["In", 0.9989, 0.2445, 0.3488], ["In", 0.258, 0.0149, 0.3478], ["In", 0.002, 0.7566, 0.3442], ["In", 0.2544, 0.5042, 0.3426], ["In", 0.5005, 0.2477, 0.346], ["In", 0.7571, 0.007, 0.3498], ["In", 0.5148, 0.7658, 0.3441], ["In", 0.75, 0.4995, 0.3459], ["As", 0.125, 0.125, 0.3033], ["As", 0.375, 0.375, 0.3033], ["As", 0.125, 0.625, 0.3033], ["As", 0.375, 0.875, 0.3033], ["As", 0.625, 0.125, 0.3033], ["As", 0.875, 0.375, 0.3033], ["As", 0.625, 0.625, 0.3033], ["As", 0.875, 0.875, 0.3033], ["In", 0.0, 0.0, 0.26], ["In", 0.25, 0.25, 0.26], ["In", 0.0, 0.5, 0.26], ["In", 0.25, 0.75, 0.26], ["In", 0.5, 0.0, 0.26], ["In", 0.75, 0.25, 0.26], ["In", 0.5, 0.5, 0.26], ["In", 0.75, 0.75, 0.26], ["As", 0.125, 0.375, 0.2166], ["As", 0.375, 0.125, 0.2166], ["As", 0.125, 0.875, 0.2166], ["As", 0.375, 0.625, 0.2166], ["As", 0.625, 0.375, 0.2166], ["As", 0.875, 0.125, 0.2166], ["As", 0.625, 0.875, 0.2166], ["As", 0.875, 0.625, 0.2166], ["In", 0.0, 0.25, 0.1733], ["In", 0.25, 0.0, 0.1733], ["In", 0.0, 0.75, 0.1733], ["In", 0.25, 0.5, 0.1733], ["In", 0.5, 0.25, 0.1733], ["In", 0.75, 0.0, 0.1733], ["In", 0.5, 0.75, 0.1733], ["In", 0.75, 0.5, 0.1733], ["As", 0.125, 0.125, 0.13], ["As", 0.375, 0.375, 0.13], ["As", 0.125, 0.625, 0.13], ["As", 0.375, 0.875, 0.13], ["As", 0.625, 0.125, 0.13], ["As", 0.875, 0.375, 0.13], ["As", 0.625, 0.625, 0.13], ["As", 0.875, 0.875, 0.13], ["In", 0.9983, 0.0015, 0.0877], ["In", 0.2455, 0.259, 0.0872], ["In", 0.9991, 0.4974, 0.0892], ["In", 0.2624, 0.7473, 0.0867], ["In", 0.4931, 0.0048, 0.0851], ["In", 0.7544, 0.2467, 0.0867], ["In", 0.5078, 0.4918, 0.0876], ["In", 0.7307, 0.769, 0.0881], ["As", 0.1197, 0.3804, 0.0436], ["As", 0.3791, 0.1483, 0.0422], ["As", 0.1388, 0.8875, 0.0458], ["As", 0.3984, 0.6248, 0.0448], ["As", 0.6455, 0.3831, 0.0412], ["As", 0.874, 0.1189, 0.0414], ["As", 0.608, 0.8783, 0.0384], ["As", 0.8673, 0.6346, 0.0559], ["In", 0.0054, 0.2438, 0.0008], ["In", 0.2344, 0.0351, 0.0022], ["In", 0.0075, 0.7472, 0.0175], ["In", 0.2258, 0.5481, 0.0087], ["In", 0.5485, 0.2325, 0.0007], ["In", 0.7401, 0.0012, 0.9977], ["In", 0.5538, 0.6949, 0.9901], ["In", 0.7751, 0.5239, 0.0018], ["O", 0.8637, 0.7694, 0.5373], ["O", 0.206, 0.0953, 0.7697], ["O", 0.357, 0.9795, 0.8967], ["Si", 0.019, 0.0224, 0.812], ["O", 0.6066, 0.5316, 0.6281], ["O", 0.7951, 0.896, 0.9551], ["Si", 0.9345, 0.7566, 0.4987], ["O", 0.3776, 0.8767, 0.6712], ["Si", 0.7291, 0.7623, 0.5418], ["Si", 0.8002, 0.6943, 0.7793], ["O", 0.7501, 0.2525, 0.6249], ["O", 0.4673, 0.6265, 0.846], ["Si", 0.1819, 0.6782, 0.6884], ["N", 0.2602, 0.0997, 0.5293], ["O", 0.8644, 0.1554, 0.5709], ["O", 0.1022, 0.1795, 0.6659], ["Si", 0.4361, 0.3845, 0.6955], ["O", 0.1064, 0.105, 0.9713], ["O", 0.7266, 0.7129, 0.9844], ["O", 0.2225, 0.5676, 0.667], ["O", 0.6376, 0.1145, 0.4745], ["Si", 0.166, 0.9785, 0.7503], ["Si", 0.4786, 0.5021, 0.8301], ["O", 0.0718, 0.5335, 0.4995], ["O", 0.3058, 0.5052, 0.5268], ["O", 0.8674, 0.4663, 0.5227], ["Ta", 0.303, 0.9617, 0.4985], ["Ta", 0.3052, 0.3739, 0.7785], ["O", 0.1294, 0.3731, 0.8647], ["O", 0.7013, 0.1472, 0.7529], ["O", 0.7689, 0.0464, 0.8937], ["Si", 0.1221, 0.0827, 0.5249], ["Si", 0.3397, 0.4405, 0.5646], ["O", 0.483, 0.2637, 0.7036], ["O", 0.6488, 0.5176, 0.512], ["O", 0.5046, 0.4039, 0.8596], ["Si", 0.0493, 0.1412, 0.9301], ["O", 0.5626, 0.5002, 0.7948], ["Si", 0.3327, 0.7068, 0.9438], ["N", 0.7752, 0.6837, 0.9093], ["Si", 0.7592, 0.2642, 0.743], ["O", 0.439, 0.0888, 0.7465], ["Si", 0.3653, 0.4758, 0.9404], ["O", 0.2775, 0.492, 0.6], ["Si", 0.7435, 0.4198, 0.5198], ["Si", 0.8876, 0.9827, 0.8839], ["O", 0.7065, 0.0457, 0.6071], ["O", 0.3697, 0.8303, 0.8471], ["Si", 0.2443, 0.9012, 0.6669], ["O", 0.8086, 0.7156, 0.8257], ["Ta", 0.6128, 0.5221, 0.5769], ["O", 0.3036, 0.8547, 0.5301], ["O", 0.1294, 0.7229, 0.7774], ["O", 0.9676, 0.2364, 0.9444], ["O", 0.6606, 0.1892, 0.5554], ["O", 0.544, 0.2111, 0.8957], ["O", 0.3066, 0.1638, 0.6907], ["O", 0.9377, 0.3263, 0.6534], ["O", 0.92, 0.9824, 0.8387], ["O", 0.7717, 0.1483, 0.8218], ["O", 0.3873, 0.2503, 0.7892], ["O", 0.1362, 0.0126, 0.8347], ["Si", 0.2033, 0.268, 0.8727], ["O", 0.3584, 0.4736, 0.8128], ["Si", 0.6871, 0.4651, 0.7841], ["Si", 0.4184, 0.939, 0.9352], ["O", 0.7491, 0.436, 0.6671], ["N", 0.8805, 0.5205, 0.9528], ["O", 0.5452, 0.0078, 0.559], ["O", 0.3343, 0.2804, 0.8837], ["O", 0.4209, 0.6008, 0.9462], ["O", 0.4481, 0.2193, 0.5175], ["O", 0.109, 0.6492, 0.4363], ["O", 0.9826, 0.0405, 0.9092], ["Ta", 0.6329, 0.0938, 0.9155], ["O", 0.9006, 0.8482, 0.4667], ["Si", 0.678, 0.0988, 0.7946], ["O", 0.352, 0.7037, 0.7885], ["Si", 0.8329, 0.4209, 0.854], ["N", 0.3591, 0.0509, 0.8211], ["O", 0.3055, 0.4325, 0.9773], ["O", 0.623, 0.61, 0.4433], ["O", 0.2114, 0.2131, 0.8311], ["O", 0.3106, 0.3119, 0.5603], ["Si", 0.4597, 0.3167, 0.891], ["Si", 0.6529, 0.7504, 0.7141], ["Si", 0.6132, 0.8902, 0.8291], ["O", 0.7285, 0.3226, 0.4915], ["O", 0.6817, 0.6578, 0.5672], ["O", 0.7629, 0.4558, 0.8909], ["Si", 0.2516, 0.7524, 0.7635], ["O", 0.9168, 0.7172, 0.7602], ["O", 0.8966, 0.6387, 0.48], ["O", 0.4251, 0.8053, 0.9419], ["Si", 0.9923, 0.6003, 0.9532], ["O", 0.0463, 0.2433, 0.597], ["N", 0.1784, 0.9845, 0.7032], ["Si", 0.3993, 0.9581, 0.8538], ["Si", 0.5036, 0.9236, 0.6678], ["O", 0.5582, 0.8926, 0.6258], ["O", 0.6954, 0.8659, 0.5669], ["N", 0.385, 0.4663, 0.4547], ["O", 0.0618, 0.5953, 0.993], ["O", 0.5802, 0.8493, 0.6992], ["Si", 0.1287, 0.6433, 0.4821], ["O", 0.4541, 0.0132, 0.4919], ["O", 0.9296, 0.441, 0.4513], ["O", 0.4726, 0.4669, 0.5677], ["Si", 0.191, 0.5957, 0.8928], ["Si", 0.6025, 0.6276, 0.4884], ["Si", 0.7665, 0.5459, 0.9248], ["Ta", 0.5613, 0.1181, 0.5211], ["O", 0.3654, 0.9955, 0.9705], ["O", 0.713, 0.7711, 0.7546], ["O", 0.4599, 0.3848, 0.9307], ["O", 0.2725, 0.6984, 0.7226], ["O", 0.2365, 0.0129, 0.639], ["N", 0.6585, 0.1393, 0.9652], ["O", 0.7099, 0.408, 0.5653], ["O", 0.472, 0.6278, 0.4986], ["Si", 0.2028, 0.0954, 0.6741], ["O", 0.6836, 0.372, 0.7514], ["O", 0.0779, 0.5929, 0.9186], ["O", 0.0679, 0.6456, 0.7114], ["O", 0.0679, 0.7476, 0.5028], ["Si", 0.3604, 0.5568, 0.4894], ["O", 0.0405, 0.1918, 0.5228], ["Si", 0.4361, 0.1372, 0.7021], ["Ta", 0.0767, 0.4829, 0.8268], ["O", 0.5428, 0.7965, 0.8076], ["O", 0.1225, 0.9972, 0.488], ["Si", 0.942, 0.5125, 0.4886], ["O", 0.358, 0.3971, 0.6589], ["O", 0.147, 0.1842, 0.9025], ["Si", 0.4388, 0.127, 0.7898], ["N", 0.6752, 0.7423, 0.4976], ["O", 0.0426, 0.9651, 0.7709], ["Si", 0.0576, 0.2821, 0.641], ["Si", 0.6463, 0.5206, 0.6734], ["O", 0.5398, 0.4646, 0.6932], ["N", 0.6748, 0.6393, 0.6922], ["O", 0.6833, 0.8376, 0.8627], ["O", 0.1597, 0.3889, 0.787], ["O", 0.144, 0.3801, 0.6439], ["O", 0.3539, 0.4189, 0.7312], ["Si", 0.0339, 0.6543, 0.7558], ["O", 0.5471, 0.973, 0.9289], ["O", 0.8914, 0.3007, 0.8495], ["O", 0.0224, 0.5415, 0.7789], ["Si", 0.6229, 0.9515, 0.5917], ["N", 0.5072, 0.0564, 0.6745], ["O", 0.5322, 0.97, 0.8533], ["O", 0.7395, 0.4147, 0.8218], ["Si", 0.2489, 0.4599, 0.6436], ["O", 0.9383, 0.7316, 0.9598], ["O", 0.9326, 0.5049, 0.8487], ["N", 0.1754, 0.7864, 0.66], ["O", 0.2769, 0.4972, 0.9065], ["O", 0.2632, 0.6534, 0.4814], ["Si", 0.2271, 0.0919, 0.8153], ["O", 0.7576, 0.5706, 0.7727], ["O", 0.6783, 0.9663, 0.7989], ["O", 0.8627, 0.2798, 0.7718], ["Si", 0.4309, 0.7368, 0.8226], ["Si", 0.7912, 0.7628, 0.8691], ["O", 0.2503, 0.2784, 0.4882], ["O", 0.5593, 0.1426, 0.8077], ["Si", 0.8049, 0.7649, 0.9507], ["O", 0.9906, 0.1517, 0.8073], ["O", 0.2612, 0.7052, 0.9052], ["O", 0.0572, 0.0411, 0.5637], ["N", 0.1588, 0.592, 0.847], ["Si", 0.8067, 0.3182, 0.6602], ["O", 0.257, 0.7044, 0.9803], ["O", 0.6637, 0.5284, 0.9542], ["Si", 0.8801, 0.2214, 0.8128], ["O", 0.2519, 0.8853, 0.7653], ["O", 0.7915, 0.252, 0.6995], ["Si", 0.9944, 0.1613, 0.5664], ["Si", 0.3129, 0.2287, 0.5238], ["O", 0.8803, 0.8493, 0.8874], ["Si", 0.7447, 0.1634, 0.5909], ["O", 0.3269, 0.8965, 0.4478]]}, "structure_after_r2scan": {"lattice_angstrom": [[12.219, 0.0, 0.0], [0.0, 12.219, 0.0], [0.0, 0.0, 35.252]], "sites_fractional": [["In", 0.0026, 0.9536, 0.4428], ["In", 0.2832, 0.3204, 0.4383], ["In", 0.0009, 0.5171, 0.41], ["In", 0.2494, 0.7402, 0.4225], ["In", 0.5, 0.0117, 0.4344], ["In", 0.7312, 0.223, 0.444], ["In", 0.5021, 0.4914, 0.4175], ["In", 0.7388, 0.7453, 0.4414], ["As", 0.1339, 0.3705, 0.3865], ["As", 0.3686, 0.1437, 0.3961], ["As", 0.1194, 0.876, 0.3865], ["As", 0.3805, 0.6289, 0.3804], ["As", 0.6367, 0.3515, 0.3893], ["As", 0.8811, 0.1123, 0.4031], ["As", 0.626, 0.8792, 0.3951], ["As", 0.8518, 0.6442, 0.3848], ["In", 0.9951, 0.2408, 0.3495], ["In", 0.254, 0.0086, 0.3489], ["In", 0.9965, 0.7511, 0.3445], ["In", 0.2496, 0.4995, 0.3433], ["In", 0.4966, 0.2443, 0.3465], ["In", 0.7546, 0.003, 0.3503], ["In", 0.51, 0.7616, 0.3452], ["In", 0.7454, 0.495, 0.3462], ["As", 0.125, 0.125, 0.3033], ["As", 0.375, 0.375, 0.3033], ["As", 0.125, 0.625, 0.3033], ["As", 0.375, 0.875, 0.3033], ["As", 0.625, 0.125, 0.3033], ["As", 0.875, 0.375, 0.3033], ["As", 0.625, 0.625, 0.3033], ["As", 0.875, 0.875, 0.3033], ["In", 0.0, 0.0, 0.26], ["In", 0.25, 0.25, 0.26], ["In", 0.0, 0.5, 0.26], ["In", 0.25, 0.75, 0.26], ["In", 0.5, 0.0, 0.26], ["In", 0.75, 0.25, 0.26], ["In", 0.5, 0.5, 0.26], ["In", 0.75, 0.75, 0.26], ["As", 0.125, 0.375, 0.2166], ["As", 0.375, 0.125, 0.2166], ["As", 0.125, 0.875, 0.2166], ["As", 0.375, 0.625, 0.2166], ["As", 0.625, 0.375, 0.2166], ["As", 0.875, 0.125, 0.2166], ["As", 0.625, 0.875, 0.2166], ["As", 0.875, 0.625, 0.2166], ["In", 0.0, 0.25, 0.1733], ["In", 0.25, 0.0, 0.1733], ["In", 0.0, 0.75, 0.1733], ["In", 0.25, 0.5, 0.1733], ["In", 0.5, 0.25, 0.1733], ["In", 0.75, 0.0, 0.1733], ["In", 0.5, 0.75, 0.1733], ["In", 0.75, 0.5, 0.1733], ["As", 0.125, 0.125, 0.13], ["As", 0.375, 0.375, 0.13], ["As", 0.125, 0.625, 0.13], ["As", 0.375, 0.875, 0.13], ["As", 0.625, 0.125, 0.13], ["As", 0.875, 0.375, 0.13], ["As", 0.625, 0.625, 0.13], ["As", 0.875, 0.875, 0.13], ["In", 0.9979, 0.0005, 0.0867], ["In", 0.2468, 0.2571, 0.0858], ["In", 0.003, 0.4932, 0.0887], ["In", 0.2628, 0.7456, 0.0854], ["In", 0.4989, 0.9988, 0.0843], ["In", 0.7555, 0.2441, 0.0857], ["In", 0.5047, 0.4937, 0.0865], ["In", 0.7287, 0.7698, 0.0871], ["As", 0.1146, 0.3706, 0.0413], ["As", 0.3763, 0.1376, 0.0415], ["As", 0.1332, 0.8797, 0.0442], ["As", 0.4006, 0.6264, 0.0416], ["As", 0.6402, 0.3764, 0.0398], ["As", 0.8652, 0.1071, 0.0399], ["As", 0.5933, 0.8588, 0.0383], ["As", 0.8678, 0.6313, 0.0567], ["In", 0.9998, 0.2264, 0.999], ["In", 0.2335, 0.0222, 0.0004], ["In", 0.0037, 0.7382, 0.0144], ["In", 0.2231, 0.5404, 0.0091], ["In", 0.5454, 0.2177, 0.0005], ["In", 0.7253, 0.9802, 0.9978], ["In", 0.5512, 0.6256, 0.9791], ["In", 0.7771, 0.5155, 0.0034], ["O", 0.8507, 0.7588, 0.538], ["O", 0.1885, 0.0647, 0.7669], ["O", 0.3472, 0.9662, 0.8943], ["Si", 0.0039, 0.9922, 0.8095], ["O", 0.6038, 0.5183, 0.6271], ["O", 0.7828, 0.8748, 0.9554], ["Si", 0.9248, 0.7439, 0.5003], ["O", 0.3655, 0.8413, 0.6703], ["Si", 0.7158, 0.7526, 0.5415], ["Si", 0.7916, 0.6713, 0.7786], ["O", 0.7511, 0.2309, 0.6224], ["O", 0.4554, 0.6054, 0.8457], ["Si", 0.1696, 0.6457, 0.6874], ["N", 0.2525, 0.0816, 0.5293], ["O", 0.8535, 0.1099, 0.5709], ["O", 0.089, 0.142, 0.6626], ["Si", 0.4304, 0.3556, 0.692], ["O", 0.0993, 0.0856, 0.9702], ["O", 0.7181, 0.688, 0.9829], ["O", 0.2067, 0.529, 0.6692], ["O", 0.6216, 0.1043, 0.4714], ["Si", 0.1504, 0.947, 0.7478], ["Si", 0.4703, 0.4825, 0.8287], ["O", 0.0622, 0.5197, 0.5001], ["O", 0.296, 0.4884, 0.5271], ["O", 0.8575, 0.4523, 0.5234], ["Ta", 0.3004, 0.9403, 0.4984], ["Ta", 0.2995, 0.3561, 0.7745], ["O", 0.1191, 0.347, 0.8619], ["O", 0.686, 0.1259, 0.7506], ["O", 0.7618, 0.0267, 0.8933], ["Si", 0.1159, 0.0591, 0.5254], ["Si", 0.3286, 0.4235, 0.565], ["O", 0.4683, 0.2329, 0.7012], ["O", 0.6408, 0.5066, 0.5111], ["O", 0.4971, 0.3847, 0.8582], ["Si", 0.0422, 0.1198, 0.9286], ["O", 0.5567, 0.4843, 0.7943], ["Si", 0.3223, 0.6914, 0.939], ["N", 0.7644, 0.6613, 0.9079], ["Si", 0.745, 0.2424, 0.7412], ["O", 0.4239, 0.0612, 0.7443], ["Si", 0.3497, 0.4559, 0.9382], ["O", 0.2621, 0.4724, 0.6], ["Si", 0.7328, 0.4079, 0.5203], ["Si", 0.878, 0.9612, 0.8831], ["O", 0.6859, 0.0274, 0.6093], ["O", 0.3587, 0.8094, 0.8462], ["Si", 0.2324, 0.8649, 0.6649], ["O", 0.8014, 0.6938, 0.825], ["Ta", 0.6005, 0.5114, 0.5762], ["O", 0.3001, 0.8335, 0.5299], ["O", 0.1181, 0.6923, 0.7767], ["O", 0.9609, 0.2159, 0.9426], ["O", 0.6569, 0.1674, 0.5543], ["O", 0.5341, 0.1926, 0.8946], ["O", 0.292, 0.1303, 0.6879], ["O", 0.934, 0.2996, 0.6555], ["O", 0.9065, 0.9554, 0.8377], ["O", 0.7549, 0.1259, 0.8199], ["O", 0.368, 0.2258, 0.7859], ["O", 0.1212, 0.9831, 0.832], ["Si", 0.193, 0.2416, 0.8696], ["O", 0.3527, 0.4511, 0.8104], ["Si", 0.6793, 0.4434, 0.7835], ["Si", 0.4105, 0.9231, 0.9321], ["O", 0.7482, 0.416, 0.6633], ["N", 0.8713, 0.5029, 0.953], ["O", 0.5243, 0.999, 0.5612], ["O", 0.3252, 0.2571, 0.8785], ["O", 0.4094, 0.5815, 0.9399], ["O", 0.4391, 0.2027, 0.5184], ["O", 0.099, 0.6412, 0.4382], ["O", 0.9754, 0.0189, 0.9077], ["Ta", 0.6261, 0.0781, 0.9146], ["O", 0.8938, 0.8352, 0.4677], ["Si", 0.6617, 0.0771, 0.7921], ["O", 0.3406, 0.6795, 0.7879], ["Si", 0.8243, 0.3937, 0.8529], ["N", 0.3446, 0.0265, 0.8182], ["O", 0.3033, 0.4227, 0.9783], ["O", 0.6134, 0.6005, 0.4429], ["O", 0.1924, 0.1825, 0.8289], ["O", 0.3012, 0.2944, 0.5608], ["Si", 0.4485, 0.2959, 0.8882], ["Si", 0.6424, 0.7228, 0.7139], ["Si", 0.6018, 0.8684, 0.8269], ["O", 0.7166, 0.3085, 0.4928], ["O", 0.6673, 0.6491, 0.5666], ["O", 0.7586, 0.4281, 0.8911], ["Si", 0.2393, 0.7239, 0.7624], ["O", 0.9074, 0.695, 0.7593], ["O", 0.887, 0.6261, 0.4814], ["O", 0.4116, 0.7897, 0.9354], ["Si", 0.983, 0.5841, 0.9521], ["O", 0.0264, 0.2166, 0.5959], ["N", 0.1642, 0.9494, 0.7008], ["Si", 0.3881, 0.938, 0.8516], ["Si", 0.4893, 0.8927, 0.6667], ["O", 0.544, 0.8638, 0.6242], ["O", 0.6784, 0.86, 0.5639], ["N", 0.3774, 0.454, 0.4554], ["O", 0.0555, 0.5833, 0.9913], ["O", 0.5689, 0.819, 0.6976], ["Si", 0.1196, 0.631, 0.4841], ["O", 0.4525, 0.9932, 0.4919], ["O", 0.9189, 0.4299, 0.4519], ["O", 0.4603, 0.4527, 0.5691], ["Si", 0.1756, 0.5739, 0.8905], ["Si", 0.593, 0.6171, 0.488], ["Si", 0.7598, 0.5229, 0.9233], ["Ta", 0.5505, 0.1018, 0.5217], ["O", 0.3622, 0.9791, 0.9685], ["O", 0.7023, 0.7467, 0.7544], ["O", 0.4414, 0.3631, 0.928], ["O", 0.2591, 0.6671, 0.722], ["O", 0.2249, 0.9758, 0.6369], ["N", 0.6494, 0.1201, 0.9649], ["O", 0.6963, 0.3958, 0.5652], ["O", 0.4632, 0.6144, 0.4993], ["Si", 0.1901, 0.059, 0.6714], ["O", 0.6716, 0.3508, 0.7507], ["O", 0.0632, 0.5756, 0.9164], ["O", 0.0541, 0.6194, 0.7103], ["O", 0.0576, 0.7335, 0.5054], ["Si", 0.3514, 0.5432, 0.4904], ["O", 0.026, 0.1618, 0.5225], ["Si", 0.4216, 0.1064, 0.6995], ["Ta", 0.0659, 0.4559, 0.8244], ["O", 0.5314, 0.7728, 0.8065], ["O", 0.1174, 0.9748, 0.4886], ["Si", 0.9321, 0.4998, 0.4896], ["O", 0.3522, 0.3696, 0.6555], ["O", 0.1413, 0.1623, 0.9017], ["Si", 0.4226, 0.1034, 0.787], ["N", 0.6646, 0.7324, 0.497], ["O", 0.027, 0.9329, 0.7687], ["Si", 0.0482, 0.2497, 0.6398], ["Si", 0.6427, 0.495, 0.6719], ["O", 0.5392, 0.4273, 0.6884], ["N", 0.6662, 0.608, 0.6949], ["O", 0.6748, 0.8181, 0.8604], ["O", 0.1549, 0.3682, 0.7838], ["O", 0.1408, 0.3416, 0.6419], ["O", 0.3527, 0.3995, 0.7275], ["Si", 0.0213, 0.6271, 0.7547], ["O", 0.5395, 0.957, 0.9265], ["O", 0.881, 0.2728, 0.8473], ["O", 0.0065, 0.5132, 0.777], ["Si", 0.6036, 0.935, 0.592], ["N", 0.4921, 0.025, 0.6725], ["O", 0.5209, 0.9486, 0.8508], ["O", 0.7288, 0.3905, 0.8215], ["Si", 0.2388, 0.4293, 0.6427], ["O", 0.9285, 0.7143, 0.958], ["O", 0.9237, 0.4775, 0.8479], ["N", 0.1668, 0.7491, 0.6571], ["O", 0.2564, 0.4738, 0.9062], ["O", 0.2537, 0.6385, 0.4829], ["Si", 0.2112, 0.063, 0.8123], ["O", 0.7537, 0.5462, 0.7728], ["O", 0.6637, 0.9446, 0.7962], ["O", 0.8495, 0.2551, 0.7698], ["Si", 0.4191, 0.7152, 0.8218], ["Si", 0.7813, 0.7421, 0.8679], ["O", 0.2416, 0.2628, 0.489], ["O", 0.5429, 0.1218, 0.8049], ["Si", 0.794, 0.7446, 0.9492], ["O", 0.9734, 0.1209, 0.8039], ["O", 0.2474, 0.6829, 0.9015], ["O", 0.0541, 0.0143, 0.5643], ["N", 0.1458, 0.5657, 0.8447], ["Si", 0.8021, 0.2962, 0.6587], ["O", 0.252, 0.6891, 0.9767], ["O", 0.6531, 0.5044, 0.9516], ["Si", 0.8659, 0.1943, 0.8103], ["O", 0.2377, 0.8563, 0.7637], ["O", 0.7754, 0.2318, 0.6975], ["Si", 0.9823, 0.1284, 0.5661], ["Si", 0.3026, 0.2105, 0.5245], ["O", 0.8681, 0.8282, 0.8882], ["Si", 0.7365, 0.1368, 0.5907], ["O", 0.3109, 0.8793, 0.4488]]}, "definitions": "The barrier for holes is the channel's valence edge less the insulator's, and that for electrons is the insulator's conduction edge less the channel's. By our own rule, the glass's valence edge passes over one filled level for every 20 anions, which in oxides usually puts it 0.2 to 0.7 eV under the highest, and with nitrogen can put it further. Its conduction edge passes over up to as many empty levels that are spread over fewer than ten atoms.", "notes_on_the_results": {"why_null": "Most of this design's stacks have no gap, so charge can cross their interfaces and pin the line-up. The mean barriers are left null, as are those of each stack with no gap."}, "run_times": ["r²SCAN and HSE06 on the channel's crystal in our DFT code (8 atoms): 52 s on 16 vCPUs (AMD EPYC).", "melt, quench and vibrations of the glass with PET-MAD, 6 runs (115 atoms): 2,370 to 4,252 s each on 4 vCPUs (AMD EPYC).", "r²SCAN relaxation of the glass in our DFT code, 6 runs (115 atoms): 132 to 365 s each on 16 vCPUs (AMD EPYC, Intel Xeon).", "levels of the glass in our DFT code, once with HSE06 and twice with dielectric-dependent PBE0, 6 runs (115 atoms): 312 to 806 s each on 16 vCPUs (AMD EPYC, Intel Xeon).", "melt and quench of the insulator on the channel with PET-MAD, 10 runs (271 atoms): 1,083 to 1,576 s each on 16 vCPUs (AMD EPYC).", "r²SCAN relaxation of the stack in our DFT code, 10 runs (271 atoms): 432 to 842 s each on 16 vCPUs (AMD EPYC, Intel Xeon)."]}